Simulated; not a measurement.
{"material": "amorphous SiO₂/largely crystalline HfO₂ with an oxide layer of 50% Cs and 50% Te", "family": "dipole layers between amorphous silica and largely crystalline hafnia", "design": {"dopant": "Te", "codopant": "Cs", "share": 50}, "added_cations_1e14_per_cm2": {"Cs": 3.63, "Te": 3.63}, "method": "Learned potentials made this structure. NEP89 quenched the two films, and PET-MAD relaxed them, and then, with every mass set to 25 u, melted the middle of the stack at 5000 K, held it at 3200 K for 4.5 ps, cooled it to 1400 K in 9 ps and then to 100 K, and relaxed it. r²SCAN at 500 eV (PAW, Γ point, dipole correction) then relaxed it for up to 12 steps, towards 0.12 eV/Å. Atoms tagged 0 stayed where the potentials put them, and those tagged 2 moved as one body. The undoped stacks' and crystalline oxides' values were calculated beforehand in the DFT code, with the same PAW files. A threshold shift is the vacuum step of a blank, which is the same stack with a layer of HfO₂, less this stack's.", "check_against_measurements": "This method missed its check: for six elements, differences between mean shifts were 0.32 V off, where 0.25 was allowed and predicting no change gives 0.44. That supports a large change's direction, and not its size. The other quantities are unchecked. No measured shift was compared for Cs. No measured shift was compared for Te.", "limits": "There is no silicon channel, gate metal or fixed charge, and the layer was put at the interface by hand. The potentials have no explicit long-range electrostatics. PET-MAD's energies favour large dipoles more than r²SCAN's do, so it probably exaggerates differences between layers. The slab's free faces can set its gap. The melt's height is fixed by an assumed volume for each oxide, which the added thickness mostly repeats.", "note": "This is one small glass. Its step scatters from glass to glass by 0.6 to 1.2 V, depending on the layer, so only the mean of many is a prediction. A state's shares are as the DFT code divides it among the atoms, and another division would give other shares.", "zero_of_the_shifts": "The blank only adds HfO₂ to HfO₂, which should shift nothing, yet its vacuum step lies 0.26 ± 0.05 V from that of the stack with no layer, for an unknown cause. So the zero of these shifts is unsure by about that much, and those from the blank were mostly more negative than the measured ones.", "threshold_shift_of_all_cells_V": {"mean": -1.445, "standard_error": 0.093, "cells": 127, "mean_from_the_stack_with_no_layer": -1.183}, "r2SCAN": {"vacuum_step_hafnia_less_silica_eV": -1.313, "slab_gap_eV": 2.54, "highest_filled_state_shares": {"O": 0.93, "Si": 0.05, "Hf": 0.0, "Cs": 0.01, "Te": 0.0}, "lowest_empty_state_shares": {"O": 0.43, "Si": 0.02, "Hf": 0.05, "Cs": 0.01, "Te": 0.5}, "threshold_shift_V": -0.258, "largest_force_left_eV_per_angstrom": 0.307, "dopants": {"Cs": {"effective_coordination_number": 5.87, "oxygen_bond_angstrom": 3.102, "share_of_its_oxygens_on_Si": 0.43, "share_of_its_oxygens_on_Hf": 0.52}, "Te": {"effective_coordination_number": 2.98, "oxygen_bond_angstrom": 1.899, "share_of_its_oxygens_on_Si": 0.17, "share_of_its_oxygens_on_Hf": 0.75}}, "Si_O_Si_bridges": 47, "oxygens_on_one_Si": 3, "O_O_bonds": 0}, "structure_from_the_learned_potentials": {"cell_angstrom": [10.5, 10.5, 30.0], "elements": "O Si Si O O Si Si O O Si O O O O O O Si Si O O O O O Si O O O O O Si O O Si Si Si O O O O O Si O Si O O Si O Si O O O O O O Si Si Si O Si O Si O O O O O Si Si Si O O O O O O O Hf O O Hf Hf O Hf O Hf O O Hf O O O Hf O O Hf O Hf O O Hf O O O O Hf O O O Hf Hf O O O Hf O Hf O Hf O O O Hf O Hf O Hf O O O Hf O O Hf O O Hf O Hf O O O Hf O O O Cs O O O Te Cs Cs O O O O Cs Te O Te O Te", "tags": "011101101001001000001100111100000101100011010011010001100011010011011000122121121211212112122221111211222212211222212111211221121211122122112122111111111111111111", "positions_angstrom": [[3.617, 1.126, 7.232], [0.576, 1.421, 11.504], [6.844, 0.406, 11.137], [7.812, 0.73, 9.893], [2.63, 7.328, 5.406], [7.128, 5.7, 11.452], [3.657, 1.228, 11.179], [6.095, 4.151, 5.642], [7.496, 6.942, 12.492], [1.507, 3.139, 6.028], [9.418, 0.23, 5.859], [2.153, 8.479, 9.836], [2.141, 4.634, 5.789], [0.182, 6.115, 5.851], [6.164, 3.032, 10.024], [10.441, 2.784, 5.696], [6.279, 2.517, 5.833], [1.749, 6.162, 6.182], [7.219, 9.412, 6.711], [8.988, 1.961, 7.782], [3.143, 10.261, 11.775], [0.367, 10.414, 12.089], [2.459, 2.173, 5.132], [8.832, 9.543, 6.812], [4.476, 2.496, 11.964], [4.386, 8.079, 11.071], [9.046, 7.841, 10.57], [1.193, 9.439, 14.47], [9.32, 8.074, 6.416], [2.61, 7.685, 8.501], [4.846, 8.746, 6.172], [6.202, 2.205, 7.432], [6.778, 5.261, 6.633], [8.422, 8.223, 11.992], [9.443, 6.507, 6.787], [10.384, 1.363, 10.018], [7.0, 1.734, 12.162], [1.699, 2.822, 7.623], [9.465, 6.393, 8.419], [7.808, 2.2, 5.381], [0.654, 9.094, 12.938], [5.992, 6.242, 10.432], [3.26, 8.761, 5.949], [0.525, 5.961, 10.604], [5.09, 1.649, 5.116], [9.194, 1.832, 6.157], [3.18, 1.483, 9.641], [2.915, 8.767, 11.234], [9.324, 9.931, 8.31], [8.443, 5.303, 10.637], [3.969, 6.852, 8.815], [2.619, 8.9, 7.426], [6.53, 4.688, 8.133], [1.863, 8.167, 12.354], [6.017, 2.934, 11.622], [3.077, 2.262, 8.259], [6.088, 8.315, 7.078], [6.265, 6.781, 6.588], [9.63, 6.334, 10.044], [2.077, 1.932, 11.707], [3.602, 1.123, 5.601], [5.278, 0.415, 10.793], [8.343, 5.433, 6.288], [1.749, 6.509, 7.789], [7.484, 9.588, 11.943], [9.667, 8.409, 13.101], [5.746, 3.326, 8.51], [9.161, 0.894, 9.022], [5.148, 7.423, 9.769], [5.972, 8.356, 8.711], [3.092, 10.142, 5.098], [4.138, 3.494, 8.359], [1.29, 9.844, 21.194], [0.068, 7.93, 22.878], [0.117, 9.682, 24.833], [1.24, 2.597, 21.221], [1.482, 9.68, 23.358], [1.014, 7.934, 19.321], [3.449, 0.902, 19.218], [6.731, 2.673, 23.376], [10.009, 7.79, 20.65], [5.32, 0.928, 22.888], [7.524, 2.594, 19.421], [9.21, 2.635, 20.612], [9.323, 4.424, 24.468], [9.207, 9.697, 20.634], [8.175, 9.677, 24.898], [10.334, 4.42, 20.857], [3.952, 6.202, 20.459], [7.843, 4.423, 23.09], [4.004, 2.832, 20.748], [6.731, 6.174, 23.376], [2.918, 9.678, 24.892], [8.177, 6.177, 24.898], [1.482, 2.679, 23.355], [1.183, 6.222, 21.235], [5.316, 7.924, 20.796], [3.923, 9.14, 15.76], [8.859, 7.82, 18.716], [6.734, 9.675, 23.372], [6.278, 1.106, 19.143], [0.826, 0.948, 19.161], [5.361, 2.673, 24.849], [5.316, 4.423, 22.89], [1.481, 6.18, 23.358], [2.597, 7.93, 23.074], [10.456, 1.716, 15.252], [7.846, 7.925, 23.085], [9.321, 7.926, 24.468], [5.259, 4.504, 20.713], [6.374, 6.183, 21.308], [5.317, 7.919, 22.889], [8.176, 2.673, 24.902], [9.323, 0.927, 24.467], [5.362, 6.172, 24.849], [2.345, 9.696, 19.427], [0.066, 4.428, 22.876], [2.381, 2.658, 19.464], [3.308, 8.114, 18.427], [8.937, 2.555, 17.876], [0.118, 2.679, 24.834], [0.001, 1.473, 17.31], [6.5, 2.662, 21.263], [4.064, 4.427, 24.47], [5.361, 9.676, 24.839], [2.243, 6.266, 19.424], [9.184, 5.968, 20.578], [2.6, 0.928, 23.072], [6.501, 4.228, 19.16], [4.065, 7.926, 24.47], [1.172, 4.482, 19.407], [1.734, 2.738, 17.429], [10.281, 0.822, 20.89], [2.596, 4.432, 23.074], [0.117, 6.177, 24.834], [5.049, 0.856, 20.696], [0.071, 0.933, 22.876], [4.066, 0.926, 24.469], [3.664, 4.24, 18.628], [6.348, 9.673, 21.252], [7.848, 0.926, 23.082], [4.877, 7.901, 17.223], [2.919, 2.678, 24.885], [2.919, 6.18, 24.889], [6.466, 4.394, 12.225], [0.06, 7.637, 16.348], [6.828, 8.715, 16.715], [4.643, 6.02, 16.669], [5.955, 7.848, 18.908], [3.197, 4.538, 16.805], [7.713, 5.531, 17.044], [2.767, 5.009, 11.681], [9.232, 10.28, 17.305], [1.656, 10.282, 17.017], [1.455, 4.0, 14.278], [1.983, 5.856, 17.29], [7.392, 0.478, 14.852], [2.583, 10.411, 15.411], [3.902, 9.458, 20.691], [7.816, 9.332, 18.328], [10.139, 2.408, 12.458], [10.292, 3.286, 14.16]]}, "structure_after_r2SCAN": {"cell_angstrom": [10.5, 10.5, 30.0], "elements": "O Si Si O O Si Si O O Si O O O O O O Si Si O O O O O Si O O O O O Si O O Si Si Si O O O O O Si O Si O O Si O Si O O O O O O Si Si Si O Si O Si O O O O O Si Si Si O O O O O O O Hf O O Hf Hf O Hf O Hf O O Hf O O O Hf O O Hf O Hf O O Hf O O O O Hf O O O Hf Hf O O O Hf O Hf O Hf O O O Hf O Hf O Hf O O O Hf O O Hf O O Hf O Hf O O O Hf O O O Cs O O O Te Cs Cs O O O O Cs Te O Te O Te", "tags": "011101101001001000001100111100000101100011010011010001100011010011011000122121121211212112122221111211222212211222212111211221121211122122112122111111111111111111", "positions_angstrom": [[3.617, 1.126, 7.232], [0.517, 1.338, 11.439], [6.826, 0.447, 11.119], [7.845, 0.776, 9.924], [2.63, 7.328, 5.406], [7.069, 5.677, 11.43], [3.595, 1.242, 11.18], [6.095, 4.151, 5.642], [7.377, 6.937, 12.469], [1.507, 3.139, 6.028], [9.418, 0.23, 5.859], [2.163, 8.484, 9.847], [2.141, 4.634, 5.789], [0.182, 6.115, 5.851], [6.136, 3.038, 10.035], [10.441, 2.784, 5.696], [6.279, 2.517, 5.833], [1.749, 6.162, 6.182], [7.219, 9.412, 6.711], [8.988, 1.961, 7.782], [3.168, 10.256, 11.793], [0.335, 10.297, 11.917], [2.459, 2.173, 5.132], [8.832, 9.543, 6.812], [4.403, 2.511, 11.982], [4.387, 8.072, 11.085], [8.765, 7.821, 10.42], [0.718, 9.379, 14.422], [9.32, 8.074, 6.416], [2.61, 7.685, 8.501], [4.846, 8.746, 6.172], [6.202, 2.205, 7.432], [6.778, 5.261, 6.633], [8.273, 8.206, 11.884], [9.443, 6.507, 6.787], [10.444, 1.345, 9.915], [6.939, 1.75, 12.188], [1.699, 2.822, 7.623], [9.465, 6.393, 8.419], [7.808, 2.2, 5.381], [0.53, 9.017, 12.841], [5.961, 6.206, 10.389], [3.26, 8.761, 5.949], [0.431, 6.171, 10.682], [5.09, 1.649, 5.116], [9.194, 1.832, 6.157], [3.128, 1.494, 9.65], [2.91, 8.76, 11.254], [9.324, 9.931, 8.31], [8.42, 5.272, 10.67], [3.969, 6.852, 8.815], [2.619, 8.9, 7.426], [6.53, 4.688, 8.133], [1.873, 8.185, 12.41], [5.947, 2.937, 11.624], [3.077, 2.262, 8.259], [6.088, 8.315, 7.078], [6.265, 6.781, 6.588], [9.54, 6.371, 10.035], [1.997, 1.877, 11.742], [3.602, 1.123, 5.601], [5.258, 0.463, 10.786], [8.343, 5.433, 6.288], [1.749, 6.509, 7.789], [7.373, 9.582, 11.902], [9.575, 8.282, 12.882], [5.746, 3.326, 8.51], [9.17, 0.894, 9.004], [5.138, 7.421, 9.764], [5.972, 8.356, 8.711], [3.092, 10.142, 5.098], [4.138, 3.494, 8.359], [-0.469, 9.473, 20.918], [-1.695, 7.579, 22.611], [-1.646, 9.331, 24.566], [-0.507, 2.255, 20.967], [-0.28, 9.329, 23.091], [-0.605, 7.567, 19.045], [1.745, 0.556, 18.97], [4.969, 2.322, 23.11], [8.36, 7.46, 20.36], [3.557, 0.577, 22.621], [5.787, 2.229, 19.15], [7.468, 2.298, 20.349], [7.56, 4.073, 24.202], [7.483, 9.348, 20.32], [6.412, 9.326, 24.631], [8.596, 4.085, 20.583], [2.227, 5.879, 20.268], [6.08, 4.072, 22.823], [2.281, 2.466, 20.525], [4.968, 5.823, 23.109], [1.155, 9.327, 24.626], [6.414, 5.826, 24.631], [-0.281, 2.328, 23.088], [-0.543, 5.857, 20.957], [3.594, 7.576, 20.546], [2.854, 9.361, 16.124], [7.377, 7.526, 18.368], [4.972, 9.324, 23.105], [4.559, 0.742, 18.861], [-0.917, 0.632, 18.919], [3.598, 2.322, 24.582], [3.553, 4.072, 22.623], [-0.282, 5.829, 23.091], [0.835, 7.579, 22.807], [9.146, 1.482, 14.996], [6.083, 7.574, 22.818], [7.559, 7.575, 24.201], [3.525, 4.155, 20.42], [4.642, 5.814, 21.034], [3.554, 7.568, 22.622], [6.413, 2.322, 24.635], [7.561, 0.576, 24.2], [3.599, 5.821, 24.582], [0.646, 9.322, 19.174], [-1.697, 4.078, 22.61], [0.676, 2.32, 19.25], [1.742, 7.719, 18.226], [7.273, 2.153, 17.62], [-1.644, 2.328, 24.567], [-1.646, 1.136, 17.056], [4.775, 2.314, 20.977], [2.302, 4.076, 24.203], [3.598, 9.325, 24.572], [0.573, 5.878, 19.155], [7.484, 5.655, 20.258], [0.837, 0.577, 22.805], [4.77, 3.852, 18.847], [2.302, 7.575, 24.203], [-0.568, 4.112, 19.124], [0.16, 2.298, 17.208], [8.529, 0.481, 20.627], [0.833, 4.081, 22.807], [-1.645, 5.826, 24.568], [3.336, 0.497, 20.43], [-1.692, 0.582, 22.609], [2.303, 0.575, 24.202], [1.955, 4.007, 18.501], [4.617, 9.332, 21.001], [6.086, 0.575, 22.815], [3.362, 7.566, 17.088], [1.156, 2.328, 24.618], [1.156, 5.829, 24.623], [6.401, 4.393, 12.238], [-1.326, 7.479, 15.794], [5.387, 8.186, 16.426], [3.046, 5.716, 16.412], [4.432, 7.533, 18.718], [1.679, 4.224, 16.594], [6.36, 5.204, 16.965], [2.322, 4.938, 12.136], [7.678, 9.917, 16.864], [0.135, 9.858, 16.967], [0.366, 3.812, 14.463], [0.378, 5.476, 16.998], [5.524, -0.216, 14.357], [1.424, 10.508, 15.794], [2.183, 9.115, 20.456], [6.304, 8.982, 17.944], [9.942, 2.223, 12.314], [9.317, 3.016, 13.9]]}, "run_times": ["melt and quench of 2 cells with the learned potential PET-MAD, 64 runs (162 atoms): 2,031 to 5,428 s each on 4 vCPUs (AMD EPYC, Intel Xeon).", "r²SCAN relaxation, 127 runs (162 atoms): 138 to 1,164 s each on 16 vCPUs (AMD EPYC, Intel Xeon).", "HSE06 single point, 4 runs (162 atoms): 661 to 1,314 s each on 16 vCPUs (AMD EPYC, Intel Xeon)."]}